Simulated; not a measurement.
{"series": "Loss of H from MHEt3 as a radical, in the gas", "what_changes": "the central atom, M", "about": "These values are gathered from the members' own records, and the series may have further members that aren't given here. A pair of members is compared in the methods that have both. The methods disagree on it if two put it in opposite orders, each by more than any stated margin, and it's otherwise too close to tell if one is within that margin. Signs are counted likewise. A percentage is null where the mean size is within the margin. Agreement between methods doesn't show that they're right.", "quantities": [{"quantity": "the reaction's enthalpy at 298 K, in kJ/mol", "methods_and_checks": ["Single points, in Gaussian bases, on PBE0-D3(BJ) structures, with shared vibrational and spin–orbit terms. CCSD(T) is in a triple-zeta basis, with MP2's correction to quadruple zeta. A member may never have been made. The check that follows covers only the members that are marked as within it. On 36 measured main-group bond enthalpies (nearly all to H, halogens or alkyls, and none of them to Ga or In), ωB97M-V is off by a mean of 10 kJ/mol (3.1%), and passes the marks that were set beforehand."], "members": [{"member": "SiHEt3", "note": "It's within the check.", "ωB97M-V": 398.8, "PBE0-D3(BJ)": 372.8, "r²SCAN-D4": 374.6, "ωB97M(2)": 395.7, "CCSD(T)": 393.2}, {"member": "GeHEt3", "note": "It's within the check.", "ωB97M-V": 355.5, "PBE0-D3(BJ)": 343.3, "r²SCAN-D4": 344.6, "ωB97M(2)": 359.4, "CCSD(T)": 360.3}, {"member": "SnHEt3", "note": "It's within the check.", "ωB97M-V": 316.8, "PBE0-D3(BJ)": 304.4, "r²SCAN-D4": 302.7, "ωB97M(2)": 318.4, "CCSD(T)": 318.5}], "agreement": {"margin": 4.0, "all methods": {"on_each_member's_sign": {"agree": 3, "disagree": 0}, "on_each_pair's_order": {"agree": 3, "disagree": 0}}, "PBE0-D3(BJ) against ωB97M-V": {"on_each_member's_sign": {"agree": 3, "disagree": 0}, "on_each_pair's_order": {"agree": 3, "disagree": 0}, "mean_difference": -16.9, "mean_absolute_difference_as_percent_of_the_mean_size": 4.7, "mean_absolute_difference_in_changes_between_members_as_percent_of_their_mean_size": 16.8}, "r²SCAN-D4 against ωB97M-V": {"on_each_member's_sign": {"agree": 3, "disagree": 0}, "on_each_pair's_order": {"agree": 3, "disagree": 0}, "mean_difference": -16.4, "mean_absolute_difference_as_percent_of_the_mean_size": 4.6, "mean_absolute_difference_in_changes_between_members_as_percent_of_their_mean_size": 16.2}, "ωB97M(2) against ωB97M-V": {"on_each_member's_sign": {"agree": 3, "disagree": 0}, "on_each_pair's_order": {"agree": 3, "disagree": 0}, "mean_difference": 0.8, "mean_absolute_difference_as_percent_of_the_mean_size": 0.8, "mean_absolute_difference_in_changes_between_members_as_percent_of_their_mean_size": 8.5}, "CCSD(T) against ωB97M-V": {"on_each_member's_sign": {"agree": 3, "disagree": 0}, "on_each_pair's_order": {"agree": 3, "disagree": 0}, "mean_difference": 0.3, "mean_absolute_difference_as_percent_of_the_mean_size": 1.1, "mean_absolute_difference_in_changes_between_members_as_percent_of_their_mean_size": 12.7}}}, {"quantity": "the length of the bond that breaks, in Å", "methods_and_checks": ["Relaxed in PBE0-D3(BJ), in the DFT code. On 33 measured gas-phase bond lengths, PBE0-D3(BJ) is off by a mean of 0.009 Å (0.5%), and passes the marks that were set beforehand."], "members": [{"member": "SiHEt3", "PBE0-D3(BJ)": 1.497}, {"member": "GeHEt3", "PBE0-D3(BJ)": 1.543}, {"member": "SnHEt3", "PBE0-D3(BJ)": 1.725}]}]}